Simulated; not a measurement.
{"series": "Permittivity and gap: anatase TiO₂ with 2 M for Ti and 2 interstitial Li in 8 formula units, in the lowest arrangement found, stress-free", "what_changes": "M", "about": "These values are gathered from the members' own records, and the series may have further members that aren't given here. A pair of members is compared in the methods that have both. The methods disagree on it if two put it in opposite orders, each by more than any stated margin, and it's otherwise too close to tell if one is within that margin. Signs are counted likewise. A percentage is null where the mean size is within the margin. Agreement between methods doesn't show that they're right.", "quantities": [{"quantity": "1000 over the mean static permittivity", "methods_and_checks": ["DFT in VASP at 0 K, in small ordered cells, from structures that the learned potential PET-MAD proposed. Each functional has its own relaxations. A ferroelectric cell's permittivity is that of one frozen domain. So a dopant or strain that makes it more polar can lower it here, and yet raise it at room temperature, by bringing the Curie point nearer. No such permittivity has a check against measurements. Of the checks against measurements that bear on such cells, r²SCAN+rVV10 passed 1 and missed 3, as the members' records say. It missed the check of changes with doping and alloying. A doped cell is one arrangement in one shape of cell, either of which can decide the sign of a change."], "members": [{"member": "Al", "note": "As the cell repeats, its added Al and Li atoms form endless sheets of sites under 4 Å apart.", "r²SCAN+rVV10": 15.5, "PBEsol": 10.3, "LDA": 19.9}, {"member": "Ga", "note": "As the cell repeats, its added Ga and Li atoms form endless rows of sites under 4 Å apart.", "r²SCAN+rVV10": 19.6, "PBEsol": 16.7, "LDA": 23.3}, {"member": "In", "note": "As the cell repeats, its added In and Li atoms form endless rows of sites under 4 Å apart. By formal charges, its ions' shifts give a polarisation in µC/cm² of 6.3 in r²SCAN+rVV10, 6.2 in PBEsol and 6.6 in the LDA.", "r²SCAN+rVV10": 36.9, "PBEsol": 35.9, "LDA": 36.0}, {"member": "La", "note": "As the cell repeats, its added La and Li atoms form endless rows of sites under 4 Å apart. Its own record lists a doubt.", "r²SCAN+rVV10": 24.0, "PBEsol": 24.7, "LDA": 25.9}, {"member": "Sc", "note": "As the cell repeats, its added Sc and Li atoms form endless rows of sites under 4 Å apart. Its own record lists a doubt.", "r²SCAN+rVV10": 14.6, "PBEsol": 20.0, "LDA": 16.6}, {"member": "Y", "note": "As the cell repeats, its added Y and Li atoms form endless rows of sites under 4 Å apart. Its own record lists a doubt.", "r²SCAN+rVV10": 29.4, "PBEsol": 29.8, "LDA": 26.7}], "agreement": {"margin": 0.5, "all methods": {"on_each_member's_sign": {"agree": 6, "disagree": 0}, "on_each_pair's_order": {"agree": 13, "disagree": 2}}, "PBEsol against r²SCAN+rVV10": {"on_each_member's_sign": {"agree": 6, "disagree": 0}, "on_each_pair's_order": {"agree": 13, "disagree": 2}, "mean_difference": -0.433, "mean_absolute_difference_as_percent_of_the_mean_size": 11.1, "mean_absolute_difference_in_changes_between_members_as_percent_of_their_mean_size": 41.4}, "LDA against r²SCAN+rVV10": {"on_each_member's_sign": {"agree": 6, "disagree": 0}, "on_each_pair's_order": {"agree": 15, "disagree": 0}, "mean_difference": 1.4, "mean_absolute_difference_as_percent_of_the_mean_size": 11.1, "mean_absolute_difference_in_changes_between_members_as_percent_of_their_mean_size": 31.3}}}, {"quantity": "the permittivity between fields of ±1 MV/cm along the most polarisable axis", "methods_and_checks": ["DFT in VASP at 0 K, in small ordered cells, from structures that the learned potential PET-MAD proposed. Each functional has its own relaxations. Of the checks against measurements that bear on such cells, r²SCAN+rVV10 passed none and missed 1, as the members' records say. A doped cell is one arrangement in one shape of cell, either of which can decide the sign of a change."], "members": [{"member": "Al", "note": "As the cell repeats, its added Al and Li atoms form endless sheets of sites under 4 Å apart.", "r²SCAN+rVV10": 69.3, "PBEsol": 79.2, "LDA": 59.3}, {"member": "Ga", "note": "As the cell repeats, its added Ga and Li atoms form endless rows of sites under 4 Å apart.", "r²SCAN+rVV10": 76.6, "PBEsol": 87.4, "LDA": 60.8}, {"member": "In", "note": "As the cell repeats, its added In and Li atoms form endless rows of sites under 4 Å apart.", "r²SCAN+rVV10": 36.6, "PBEsol": 38.5, "LDA": 34.4}, {"member": "La", "note": "As the cell repeats, its added La and Li atoms form endless rows of sites under 4 Å apart. Its own record lists a doubt.", "r²SCAN+rVV10": 60.5, "PBEsol": 54.9, "LDA": 53.2}, {"member": "Sc", "note": "As the cell repeats, its added Sc and Li atoms form endless rows of sites under 4 Å apart. The field switches it in PBEsol. Its own record lists a doubt.", "r²SCAN+rVV10": 115.0, "PBEsol": 138.0, "LDA": 92.3}, {"member": "Y", "note": "As the cell repeats, its added Y and Li atoms form endless rows of sites under 4 Å apart. Its own record lists a doubt.", "r²SCAN+rVV10": 44.4, "PBEsol": 43.1, "LDA": 53.8}], "agreement": {"margin": 2.8, "all methods": {"on_each_member's_sign": {"agree": 6, "disagree": 0}, "on_each_pair's_order": {"agree": 13, "disagree": 0, "too_close_to_tell": 2}}, "PBEsol against r²SCAN+rVV10": {"on_each_member's_sign": {"agree": 6, "disagree": 0}, "on_each_pair's_order": {"agree": 15, "disagree": 0}, "mean_difference": 6.45, "mean_absolute_difference_as_percent_of_the_mean_size": 13.0, "mean_absolute_difference_in_changes_between_members_as_percent_of_their_mean_size": 37.7}, "LDA against r²SCAN+rVV10": {"on_each_member's_sign": {"agree": 6, "disagree": 0}, "on_each_pair's_order": {"agree": 13, "disagree": 0, "too_close_to_tell": 2}, "mean_difference": -8.1, "mean_absolute_difference_as_percent_of_the_mean_size": 16.7, "mean_absolute_difference_in_changes_between_members_as_percent_of_their_mean_size": 41.0}}}, {"quantity": "the gap, in eV", "methods_and_checks": ["DFT in VASP at 0 K, in small ordered cells, from structures that the learned potential PET-MAD proposed. Each functional has its own relaxations, but for the hybrids and any G₀W₀, which are on the r²SCAN+rVV10 structures. Of the checks against measurements that bear on such cells, HSE06 passed 1 and missed none, as the members' records say. A doped cell is one arrangement in one shape of cell, either of which can decide the sign of a change."], "members": [{"member": "Al", "note": "As the cell repeats, its added Al and Li atoms form endless sheets of sites under 4 Å apart.", "r²SCAN+rVV10": 2.32, "PBEsol": 1.94, "LDA": 1.91, "HSE06": 3.47, "dielectric-dependent hybrid": 3.49}, {"member": "Ga", "note": "As the cell repeats, its added Ga and Li atoms form endless rows of sites under 4 Å apart.", "r²SCAN+rVV10": 2.47, "PBEsol": 2.1, "LDA": 2.07, "HSE06": 3.62, "dielectric-dependent hybrid": 3.63}, {"member": "In", "note": "As the cell repeats, its added In and Li atoms form endless rows of sites under 4 Å apart.", "r²SCAN+rVV10": 2.61, "PBEsol": 2.27, "LDA": 2.1, "HSE06": 3.78, "dielectric-dependent hybrid": 3.92}, {"member": "La", "note": "As the cell repeats, its added La and Li atoms form endless rows of sites under 4 Å apart. Its own record lists a doubt.", "r²SCAN+rVV10": 2.42, "PBEsol": 2.03, "LDA": 1.96, "HSE06": 3.56, "dielectric-dependent hybrid": 3.66}, {"member": "Sc", "note": "As the cell repeats, its added Sc and Li atoms form endless rows of sites under 4 Å apart. Its own record lists a doubt.", "r²SCAN+rVV10": 2.49, "PBEsol": 2.15, "LDA": 2.01, "HSE06": 3.63, "dielectric-dependent hybrid": 3.71}, {"member": "Y", "note": "As the cell repeats, its added Y and Li atoms form endless rows of sites under 4 Å apart. Its own record lists a doubt.", "r²SCAN+rVV10": 2.5, "PBEsol": 2.11, "LDA": 2.07, "HSE06": 3.65, "dielectric-dependent hybrid": 3.75}], "agreement": {"margin": 0.02, "all methods": {"on_each_member's_sign": {"agree": 6, "disagree": 0}, "on_each_pair's_order": {"agree": 11, "disagree": 3, "too_close_to_tell": 1}}, "PBEsol against r²SCAN+rVV10": {"on_each_member's_sign": {"agree": 6, "disagree": 0}, "on_each_pair's_order": {"agree": 12, "disagree": 0, "too_close_to_tell": 3}, "mean_difference": -0.368, "mean_absolute_difference_as_percent_of_the_mean_size": 14.9, "mean_absolute_difference_in_changes_between_members_as_percent_of_their_mean_size": 24.0}, "LDA against r²SCAN+rVV10": {"on_each_member's_sign": {"agree": 6, "disagree": 0}, "on_each_pair's_order": {"agree": 12, "disagree": 0, "too_close_to_tell": 3}, "mean_difference": -0.448, "mean_absolute_difference_as_percent_of_the_mean_size": 18.2, "mean_absolute_difference_in_changes_between_members_as_percent_of_their_mean_size": 46.2}, "HSE06 against r²SCAN+rVV10": {"on_each_member's_sign": {"agree": 6, "disagree": 0}, "on_each_pair's_order": {"agree": 13, "disagree": 0, "too_close_to_tell": 2}, "mean_difference": 1.15, "mean_absolute_difference_as_percent_of_the_mean_size": 46.6, "mean_absolute_difference_in_changes_between_members_as_percent_of_their_mean_size": 10.5}, "dielectric-dependent hybrid against r²SCAN+rVV10": {"on_each_member's_sign": {"agree": 6, "disagree": 0}, "on_each_pair's_order": {"agree": 12, "disagree": 1, "too_close_to_tell": 2}, "mean_difference": 1.22, "mean_absolute_difference_as_percent_of_the_mean_size": 49.6, "mean_absolute_difference_in_changes_between_members_as_percent_of_their_mean_size": 59.1}}}]}